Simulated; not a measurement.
{"subject": "Diffusion of one Co adatom on Mo(110) under 1.5% of biaxial tension", "series": ["Adatoms on Mo(110) under 1.5% of biaxial tension, in which the adatom changes", "Co adatoms on Mo(110), under strain, in which the biaxial strain changes"], "substrate": "The cell has Mo₆₄ and one adatom, in 11.05 × 11.05 Å at 109°, and is 22.2 Å high. It was cut from the bcc crystal (a = 3.143 Å in r²SCAN+rVV10), with close-packed rows along x, and its lowest 32 atoms are held. The clean slab was relaxed in each semilocal method, also from one random shake, which found nothing lower by over 0.02 eV. No other reconstruction was tried, whatever the real face does.", "method": {"r²SCAN+rVV10": "Plane-wave PAW in the DFT code, with a cutoff of 510 eV (the middle of a smooth one), 3 × 3 k-points centred on Γ, Gaussian smearing of 0.15 eV extrapolated to zero, and a dipole correction. Spin is collinear, with a free moment. Each site and saddle is converged to 0.03 eV/Å on DFT's own forces, and each saddle's DFT curvature along its path is negative or nearly zero, unless a doubt says otherwise. Forces had an SCF tolerance of 1e-6 eV an atom, which is looser than the default. Each energy had the default, and the program's search for lower electronic states.", "PBEsol": "Converged in the same way at its own lattice constant (-0.4%), with a cutoff of 420 eV. Its points began at r²SCAN+rVV10's, and it had no search of its own for other sites or paths.", "RPBE": "Converged in the same way at its own lattice constant (+1.0%), with a cutoff of 420 eV. Its points began at r²SCAN+rVV10's, and it had no search of its own for other sites or paths.", "search": "The learned potential PET-OMat-S v1.0.0, corrected to this case's 12 r²SCAN+rVV10 points, proposed the structures. From 6 unlike places it found 1 site and traced 2 paths between sites, and 1 exchange with one surface atom, of which DFT followed the lowest if it came within about 0.6 eV of the hops. Every energy here is DFT's, but which sites a saddle joins, and the stability of each point in other directions, rest on that corrected potential. An exchange that DFT didn't follow can still end far below the adatom's lowest site.", "left_out": "The energies have no zero-point or thermal part, and no spin–orbit coupling. The cell is neutral, and the surface has no defects but those named."}, "known_errors": ["No measurement on a strained, capped, alloyed or partly covered metal was compared. Against 87 measured barriers on flat faces, mostly of metals, r²SCAN+rVV10's median error is 26% (0.08 eV), more often too high than too low, which misses our mark of 20%. Between cases that share an adatom or a substrate and differ by over 0.1 eV, it has the right order in 169 of 186 pairs, with a mean error of 47% of the mean difference. The measurements have errors too, and those of different laboratories sometimes differ severalfold. On the 67 that all three have, the median errors are 25% in r²SCAN+rVV10, 26% in PBEsol and 19% in RPBE.", "Against 26 measured adsorption energies of metal atoms, nearly all on metals, r²SCAN+rVV10's median error is 26% (0.53 eV; always guessing the measured median gives 15%), and it binds too strongly in 21. That misses our mark of 10%.", "A harder search from other starts, begun on another potential, was made for 24 random cases of this sort. It changed none of 31 barriers by over 0.03 eV, and 2 more had a value in only one of the searches. Rearranged structures are only met by chance, and it met one over 0.1 eV below the usual search's lowest in 1 of those cases. In one its lowest site was 1.6 eV (20%) higher.", "In 15 random cases on flat metals, two more layers with a finer k-mesh and more vacuum changed barriers by a mean of 0.01 eV (2% of their mean size) and at most 0.03 eV, and adsorption energies by a mean of 0.04 eV (1% or less of their mean size) and at most 0.14 eV. In 1 case the larger cell gave no barrier. In one more the two cells' lowest sites were unlike structures, 2.8 eV apart.", "In 11 random cases on flat metals, a wider cell changed barriers by a mean of 0.01 eV (3% of their mean size) and at most 0.07 eV, and adsorption energies by a mean of 0.04 eV (1% of their mean size) and at most 0.11 eV. In one more the two cells' lowest sites were unlike structures, 1.1 eV apart."], "meanings": "An adsorption energy is from the clean slab and the free atom, and is negative where the atom binds. A barrier for hopping is the highest saddle on the lowest route that was found from the adatom's lowest site to a copy of it, less that site's energy. A structure counts as rearranged, and not as a site, if an atom of the slab has left its place, or if the adatom lies over 2 Å below where it would touch the slab from above (by covalent radii).", "energies_eV": {"barrier for hopping, in the easiest direction": {"r²SCAN+rVV10": 0.404, "PBEsol": 0.525, "RPBE": 0.438}, "adsorption energy": {"r²SCAN+rVV10": -4.244, "PBEsol": -5.244, "RPBE": -3.958}}, "agreement_between_methods": ["The barrier for hopping spans 0.121 eV among these 3 methods, or 27% of their mean size.", "The adsorption energy spans 1.286 eV among these 3 methods, or 29% of their mean size.", "They agree on the sign of each energy that more than one of them gives."], "rates_per_second": {"about": "At 25, 100, 250 and 400 °C, for crossing one copy of that saddle from the site that its barrier counts from, by transition-state theory with no tunnelling or recrossing. Every method takes r²SCAN+rVV10's prefactors, which treat the adatom alone, on a held slab, as a quantum harmonic oscillator. The prefactors haven't been checked against measurements, and an error of 0.1 eV in a barrier changes a rate 49-fold at 25 °C and 5.6-fold at 400 °C.", "hopping, in the easiest direction": {"prefactor": "2.7e12, 2.6e12, 2.6e12, 2.6e12 (from vibrations of 1.9, 4.2 and 5.6 THz at the site, and 3.7 and 4.8 THz across the saddle)", "r²SCAN+rVV10": "3.9e5, 9.2e6, 3.4e8, 2.5e9", "PBEsol": "3.6e3, 2.1e5, 2.3e7, 3.1e8", "RPBE": "1.0e5, 3.2e6, 1.6e8, 1.4e9", "fastest_over_slowest": "1.1e2, 43, 15, 8.1"}}, "routes_in_r²SCAN+rVV10": {"barrier for hopping, in the easiest direction": "Routes of this height span the whole plane. On the corrected potential one of them has 1 move, of 2.8 Å, and advances by (-0.9, 2.6) Å."}, "sites_and_saddles_in_r²SCAN+rVV10": {"lowest site": {"place": "a long bridge (the lattice's own site)", "nearest_neighbours_A": "2 Mo at 2.38, 1 Mo at 2.78, 1 Mo at 2.79", "height_over_the_clean_slab's_outermost_atom_A": 1.74, "most_displaced_atom_of_the_slab": "Mo, by 0.07 Å", "adatom's_Bader_charge_e": -0.29, "adatom's_Hirshfeld_moment_muB": 1.98, "cell's_moment_muB": 1.85, "change_in_the_work_function_eV": -0.18, "atoms_around_the_adatom_A": "Co 0.00 0.00 0.00; Mo 0.95 1.34 -1.73; Mo -0.95 -1.34 -1.73; Mo -1.81 1.28 -1.68; Mo 1.81 -1.28 -1.68; Mo 0.00 0.00 -3.84"}, "saddle of the hop": {"energy_over_the_lowest_site_eV": 0.404, "place": "a short bridge", "nearest_neighbours_A": "2 Mo at 2.39", "height_over_the_clean_slab's_outermost_atom_A": 1.89, "most_displaced_atom_of_the_slab": "Mo, by 0.08 Å", "adatom's_Bader_charge_e": -0.19, "adatom's_Hirshfeld_moment_muB": 2.01, "cell's_moment_muB": 1.98, "change_in_the_work_function_eV": -0.25, "adatom's_rough_share_of_the_motion_along_the_path": 0.97, "atoms_around_the_adatom_A": "Co 0.00 0.00 0.00; Mo -1.46 0.00 -1.89; Mo 1.46 0.00 -1.89; Mo -0.44 -2.56 -1.85; Mo 0.44 2.56 -1.85; Mo 2.31 -2.60 -1.87; Mo -2.31 2.61 -1.87"}}, "clean_surface": {"work_function_eV": {"r²SCAN+rVV10": 4.68, "PBEsol": 4.66, "RPBE": 4.38}, "top_layer's_d_band_centre_from_the_Fermi_level_eV": {"r²SCAN+rVV10": {"Mo": -0.2}}}, "free_atom": {"moment_muB": {"r²SCAN+rVV10": 3.0, "PBEsol": 3.0, "RPBE": 3.0}}, "notes_on_the_results": {"doubts": ["The methods give the adatom unlike spins at its lowest site, with 2.0 μB in r²SCAN+rVV10, 0.6 μB in PBEsol and 1.3 μB in RPBE."]}, "run_times": ["r²SCAN+rVV10 relaxation of a bulk metal in the DFT code (1 atoms): 9 s on 8 vCPUs (AMD EPYC).", "r²SCAN+rVV10 relaxation of a clean slab (64 atoms): 435 s on 16 vCPUs (AMD EPYC).", "search for sites and paths on the learned potential PET-OMat-S v1.0.0 (65 atoms): 118 s on 8 vCPUs (AMD EPYC).", "r²SCAN+rVV10 single points that steer the search in the DFT code, 3 runs (65 atoms): 188 to 563 s each on 16 vCPUs (AMD EPYC, AMD EPYC 9755).", "search for sites and paths on the learned potential PET-OMat-S v1.0.0, corrected to the DFT points so far, 2 runs (65 atoms): 124 to 126 s each on 8 vCPUs (AMD EPYC, Intel Xeon).", "r²SCAN+rVV10 points that settle a minimum, and its search for lower states, in the DFT code (65 atoms): 568 s on 16 vCPUs (AMD EPYC).", "r²SCAN+rVV10 points that settle a saddle, and its search for lower states, in the DFT code (65 atoms): 1,352 s on 16 vCPUs (AMD EPYC).", "r²SCAN+rVV10 single point of a clean slab, with the search for lower states, in the DFT code (64 atoms): 550 s on 16 vCPUs (AMD EPYC).", "r²SCAN+rVV10 states of a free atom in the DFT code (1 atoms): 152 s on 8 vCPUs (AMD EPYC).", "r²SCAN+rVV10 single points for the adatom's vibrations in the DFT code, 2 runs (65 atoms): 1,085 to 1,141 s each on 16 vCPUs (AMD EPYC, Intel Xeon).", "PBEsol relaxation of a bulk metal in the DFT code (1 atoms): 7 s on 8 vCPUs (AMD EPYC).", "PBEsol relaxation of a clean slab, 2 runs (64 atoms): 27 to 379 s each on 16 vCPUs (AMD EPYC).", "PBEsol single point of a clean slab, with the search for lower states, in the DFT code (64 atoms): 327 s on 16 vCPUs (AMD EPYC).", "PBEsol states of a free atom in the DFT code (1 atoms): 26 s on 8 vCPUs (AMD EPYC).", "PBEsol points that settle a minimum, and its search for lower states, in the DFT code (65 atoms): 334 s on 16 vCPUs (AMD EPYC).", "PBEsol points that settle a saddle, and its search for lower states, in the DFT code (65 atoms): 679 s on 16 vCPUs (AMD EPYC).", "RPBE relaxation of a bulk metal in the DFT code (1 atoms): 7 s on 8 vCPUs (AMD EPYC).", "RPBE relaxation of a clean slab, 2 runs (64 atoms): 21 to 336 s each on 16 vCPUs (AMD EPYC).", "RPBE single point of a clean slab, with the search for lower states, in the DFT code (64 atoms): 323 s on 16 vCPUs (AMD EPYC).", "RPBE states of a free atom in the DFT code (1 atoms): 30 s on 8 vCPUs (AMD EPYC).", "RPBE points that settle a minimum, and its search for lower states, in the DFT code (65 atoms): 353 s on 16 vCPUs (AMD EPYC).", "RPBE points that settle a saddle, and its search for lower states, in the DFT code (65 atoms): 496 s on 16 vCPUs (AMD EPYC)."]}